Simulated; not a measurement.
{"formula": "TeSeO", "space_group": "P2_1/m", "property": "effective masses", "method": {"name": "r²SCAN+rVV10 without spin–orbit coupling or phonons, as the bare bands' conductivity masses, averaged over each edge's carriers at 300 K", "program": "The DFT code and BoltzTraP2 26.3.1", "known_error": "In our tests against HSE06 with spin–orbit coupling, r²SCAN's mean masses were 8% off for the electrons of 12 semiconductors and 13% off for the holes of nine, which were mostly too light."}, "notes": ["A carrier's mass is the harmonic mean over directions.", "The distance to the next band is the least at one k-point, among the states within 0.1 eV of the edge.", "Spin–orbit coupling on its heavy atoms can change the masses markedly.", "Coordinates of k are in the reciprocal axes of the conventional cell.", "The remaining notes are on the crystal's structure and ground state.", "The gap in r²SCAN+rVV10 is typically 20 to 30% too narrow, by our tests."], "structure": {"cell": {"a": 4.264, "b": 3.704, "c": 7.868, "beta": 96.28}, "sites": [["Te", "2e", 0.0633, 0.25, 0.3232], ["Se", "2e", 0.2778, 0.25, 0.8499], ["O", "2e", 0.7828, 0.25, 0.4998]], "relaxed_in": "r²SCAN+rVV10", "starting_structure": "a calculated one from the Alexandria database"}, "values": {"electron_mass_mₑ": 0.26, "electron_masses_by_direction_mₑ": {"along b": 0.11, "at 17° from the normal to the ab plane": 0.49, "at 17° from a": 1.5}, "electron_density_of_states_mass_mₑ": 0.66, "effective_density_of_conduction_states_at_300_K_per_cm3": 1.3e+19, "conduction_bottom_at": "near k = (0.29, 0, 0.25)", "distance_to_the_next_conduction_band_eV": 0.35, "hole_mass_mₑ": 0.81, "hole_masses_by_direction_mₑ": {"at 17° from the normal to the bc plane": 0.66, "along b": 0.81, "at 17° from c": 1.1}, "hole_density_of_states_mass_mₑ": 1.2, "effective_density_of_valence_states_at_300_K_per_cm3": 3.4e+19, "valence_top_at": "near k = (0.38, 0, −0.04)", "distance_to_the_next_valence_band_eV": 0.34}, "ground_state": {"method": "r²SCAN+rVV10", "program": "dft", "energy_above_hull_meV_per_atom": 82, "magnetic_order": "none"}, "run_times": {"this_property": ["r²SCAN+rVV10 single point with band energies, 2 runs (6 atoms, 72 k-points): 5 s (bands at 2 k-points) and 10 s (bands at 131 k-points) on 4 vCPUs (AMD EPYC).", "r²SCAN+rVV10 single point with band energies, 4 runs (6 atoms, 72 k-points): from 5 s (bands at 286 k-points) to 9 s (bands at 320 k-points) on 16 vCPUs (AMD EPYC), summing to 30 s.", "BoltzTraP2, band interpolation and Boltzmann transport (6 atoms, 4 bands, 642 irreducible k-points): 11 s on 4 vCPUs (AMD EPYC).", "Together these used 9.7 vCPU-minutes."]}}